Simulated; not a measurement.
{"series": "The ions of LaCl₃₋ₙ(SMe)ₙ, in the gas", "what_changes": "the number of Cl ligands that SMe replaces, n", "about": "These values are gathered from the members' own records, and the series may have further members that aren't given here. A pair of members is compared in the methods that have both. The methods disagree on it if two put it in opposite orders, each by more than any stated margin, and it's otherwise too close to tell if one is within that margin. Signs are counted likewise. A percentage is null where the mean size is within the margin. Agreement between methods doesn't show that they're right.", "quantities": [{"quantity": "the vertical ionisation energy, in eV", "methods_and_checks": ["Single points in PySCF, in a triple-zeta basis with diffuse functions (quadruple zeta for CCSD(T)), on ωB97X-D3(BJ) structures, with a shared spin–orbit shift and, unless the value is vertical, zero-point energy. A member may never have been made. The check that follows covers only the members that are marked as within it. On 24 measured vertical ionisation energies of transition metals' compounds (d⁰ and d¹⁰ halides and oxides, metallocenes and two carbonyls), ωB97M-V is off by a mean of 0.22 eV (2.3%), which passes the limit of 5% that was set beforehand, as do its trends."], "members": [{"member": "LaCl3", "note": "It's within the check.", "ωB97M-V": 11.3, "PBE0-D3(BJ)": 10.7, "r²SCAN-D4": 10.38, "B2GP-PLYP-D3(BJ)": 11.04, "CCSD(T)": 11.32}, {"member": "LaCl2(SMe)", "note": "LaCl2(SMe) has 1 further La–H contact at a bonding distance (2.73 Å).", "ωB97M-V": 9.2, "PBE0-D3(BJ)": 9.11, "r²SCAN-D4": 9.0, "B2GP-PLYP-D3(BJ)": 9.17, "CCSD(T)": 9.27}, {"member": "La(SMe)3", "note": "La(SMe)3 has 3 further La–H contacts at a bonding distance (2.71 Å).", "ωB97M-V": 8.65, "PBE0-D3(BJ)": 8.06, "r²SCAN-D4": 7.78, "B2GP-PLYP-D3(BJ)": 8.57, "CCSD(T)": 8.55}], "agreement": {"margin": 0.05, "all methods": {"on_each_member's_sign": {"agree": 3, "disagree": 0}, "on_each_pair's_order": {"agree": 3, "disagree": 0}}, "PBE0-D3(BJ) against ωB97M-V": {"on_each_member's_sign": {"agree": 3, "disagree": 0}, "on_each_pair's_order": {"agree": 3, "disagree": 0}, "mean_difference": -0.427, "mean_absolute_difference_as_percent_of_the_mean_size": 4.4, "mean_absolute_difference_in_changes_between_members_as_percent_of_their_mean_size": 19.2}, "r²SCAN-D4 against ωB97M-V": {"on_each_member's_sign": {"agree": 3, "disagree": 0}, "on_each_pair's_order": {"agree": 3, "disagree": 0}, "mean_difference": -0.663, "mean_absolute_difference_as_percent_of_the_mean_size": 6.8, "mean_absolute_difference_in_changes_between_members_as_percent_of_their_mean_size": 27.2}, "B2GP-PLYP-D3(BJ) against ωB97M-V": {"on_each_member's_sign": {"agree": 3, "disagree": 0}, "on_each_pair's_order": {"agree": 3, "disagree": 0}, "mean_difference": -0.123, "mean_absolute_difference_as_percent_of_the_mean_size": 1.3, "mean_absolute_difference_in_changes_between_members_as_percent_of_their_mean_size": 8.7}, "CCSD(T) against ωB97M-V": {"on_each_member's_sign": {"agree": 3, "disagree": 0}, "on_each_pair's_order": {"agree": 3, "disagree": 0}, "mean_difference": -0.00333, "mean_absolute_difference_as_percent_of_the_mean_size": 0.7, "mean_absolute_difference_in_changes_between_members_as_percent_of_their_mean_size": 6.4}}}, {"quantity": "the adiabatic ionisation energy, in eV", "methods_and_checks": ["Single points in PySCF, in a triple-zeta basis with diffuse functions (quadruple zeta for CCSD(T)), on ωB97X-D3(BJ) structures, with a shared spin–orbit shift and, unless the value is vertical, zero-point energy. A member may never have been made. Each ion has the lowest form that any start reached. Other isomers weren't searched for, and may lie lower. The check that follows covers only the members that are marked as within it. On 23 measured adiabatic ionisation energies of transition metals' compounds (small oxides, carbonyls, Cp compounds and three monofluorides), ωB97M-V is off by a mean of 0.22 eV (2.9%), which passes the limit of 5% that was set beforehand, as do its trends."], "members": [{"member": "LaCl3", "ωB97M-V": 10.12, "PBE0-D3(BJ)": 9.94, "r²SCAN-D4": 9.87, "B2GP-PLYP-D3(BJ)": 10.11, "CCSD(T)": 10.2}, {"member": "LaCl2(SMe)", "note": "LaCl2(SMe) has 1 further La–H contact at a bonding distance (2.73 Å). LaCl2(SMe)⁺ has 1 stretched or broken La–H bond (3.61 Å). So this value isn't comparable with an intact ion's.", "ωB97M-V": 8.31, "PBE0-D3(BJ)": 8.22, "r²SCAN-D4": 8.17, "B2GP-PLYP-D3(BJ)": 8.28, "CCSD(T)": 8.35}, {"member": "La(SMe)3", "note": "La(SMe)3 has 3 further La–H contacts at a bonding distance (2.71 Å).", "ωB97M-V": 7.73, "PBE0-D3(BJ)": 7.51, "r²SCAN-D4": 7.45, "B2GP-PLYP-D3(BJ)": 7.62, "CCSD(T)": 7.76}], "agreement": {"margin": 0.05, "all methods": {"on_each_member's_sign": {"agree": 3, "disagree": 0}, "on_each_pair's_order": {"agree": 3, "disagree": 0}}, "PBE0-D3(BJ) against ωB97M-V": {"on_each_member's_sign": {"agree": 3, "disagree": 0}, "on_each_pair's_order": {"agree": 3, "disagree": 0}, "mean_difference": -0.163, "mean_absolute_difference_as_percent_of_the_mean_size": 1.9, "mean_absolute_difference_in_changes_between_members_as_percent_of_their_mean_size": 5.4}, "r²SCAN-D4 against ωB97M-V": {"on_each_member's_sign": {"agree": 3, "disagree": 0}, "on_each_pair's_order": {"agree": 3, "disagree": 0}, "mean_difference": -0.223, "mean_absolute_difference_as_percent_of_the_mean_size": 2.6, "mean_absolute_difference_in_changes_between_members_as_percent_of_their_mean_size": 5.9}, "B2GP-PLYP-D3(BJ) against ωB97M-V": {"on_each_member's_sign": {"agree": 3, "disagree": 0}, "on_each_pair's_order": {"agree": 3, "disagree": 0}, "mean_difference": -0.05, "mean_absolute_difference_as_percent_of_the_mean_size": 0.6, "mean_absolute_difference_in_changes_between_members_as_percent_of_their_mean_size": 4.2}, "CCSD(T) against ωB97M-V": {"on_each_member's_sign": {"agree": 3, "disagree": 0}, "on_each_pair's_order": {"agree": 3, "disagree": 0}, "mean_difference": 0.05, "mean_absolute_difference_as_percent_of_the_mean_size": 0.6, "mean_absolute_difference_in_changes_between_members_as_percent_of_their_mean_size": 2.1}}}, {"quantity": "the adiabatic electron affinity, in eV", "methods_and_checks": ["Single points in PySCF, in a triple-zeta basis with diffuse functions (quadruple zeta for CCSD(T)), on ωB97X-D3(BJ) structures, with a shared spin–orbit shift and, unless the value is vertical, zero-point energy. A member may never have been made. Each ion has the lowest form that any start reached. Other isomers weren't searched for, and may lie lower. The check that follows covers only the members that are marked as within it. On 36 measured adiabatic electron affinities of transition metals' compounds (mostly oxides and carbonyls, with only two halides), ωB97M-V is off by a mean of 0.20 eV (9.8%), which passes the limit of 12% that was set beforehand, as do its trends."], "members": [{"member": "LaCl3", "ωB97M-V": 1.35, "PBE0-D3(BJ)": 1.46, "r²SCAN-D4": 1.49, "B2GP-PLYP-D3(BJ)": 1.47, "CCSD(T)": 1.49}, {"member": "LaCl2(SMe)", "note": "LaCl2(SMe) has 1 further La–H contact at a bonding distance (2.73 Å).", "ωB97M-V": 1.2, "PBE0-D3(BJ)": 1.29, "r²SCAN-D4": 1.33, "B2GP-PLYP-D3(BJ)": 1.31, "CCSD(T)": 1.37}, {"member": "La(SMe)3", "note": "La(SMe)3 has 3 further La–H contacts at a bonding distance (2.71 Å).", "ωB97M-V": 0.86, "PBE0-D3(BJ)": 0.93, "r²SCAN-D4": 0.97, "B2GP-PLYP-D3(BJ)": 0.96, "CCSD(T)": 1.04}], "agreement": {"margin": 0.05, "all methods": {"on_each_member's_sign": {"agree": 3, "disagree": 0}, "on_each_pair's_order": {"agree": 3, "disagree": 0}}, "PBE0-D3(BJ) against ωB97M-V": {"on_each_member's_sign": {"agree": 3, "disagree": 0}, "on_each_pair's_order": {"agree": 3, "disagree": 0}, "mean_difference": 0.09, "mean_absolute_difference_as_percent_of_the_mean_size": 7.9, "mean_absolute_difference_in_changes_between_members_as_percent_of_their_mean_size": 8.2}, "r²SCAN-D4 against ωB97M-V": {"on_each_member's_sign": {"agree": 3, "disagree": 0}, "on_each_pair's_order": {"agree": 3, "disagree": 0}, "mean_difference": 0.127, "mean_absolute_difference_as_percent_of_the_mean_size": 11.1, "mean_absolute_difference_in_changes_between_members_as_percent_of_their_mean_size": 6.1}, "B2GP-PLYP-D3(BJ) against ωB97M-V": {"on_each_member's_sign": {"agree": 3, "disagree": 0}, "on_each_pair's_order": {"agree": 3, "disagree": 0}, "mean_difference": 0.11, "mean_absolute_difference_as_percent_of_the_mean_size": 9.7, "mean_absolute_difference_in_changes_between_members_as_percent_of_their_mean_size": 4.1}, "CCSD(T) against ωB97M-V": {"on_each_member's_sign": {"agree": 3, "disagree": 0}, "on_each_pair's_order": {"agree": 3, "disagree": 0}, "mean_difference": 0.163, "mean_absolute_difference_as_percent_of_the_mean_size": 14.4, "mean_absolute_difference_in_changes_between_members_as_percent_of_their_mean_size": 8.2}}}, {"quantity": "the peak of the total cross section for ionisation by electrons, in Å²", "methods_and_checks": ["The binary-encounter-Bethe (BEB) model, on PySCF's Hartree–Fock orbitals with its threshold moved to DFT's ionisation energy, or on G₀W₀'s levels from ωB97X-D3(BJ). Both have core potentials beyond Ne. On 1 measured peak cross section of a transition metal's compound, BEB on Hartree–Fock's levels is off by 0.30 Å² (2.0%), but that is too few to judge."], "members": [{"member": "LaCl3", "BEB on Hartree–Fock's levels": 14.4, "BEB on G₀W₀'s levels": 15.9}, {"member": "LaCl2(SMe)", "note": "LaCl2(SMe) has 1 further La–H contact at a bonding distance (2.73 Å).", "BEB on Hartree–Fock's levels": 17.8, "BEB on G₀W₀'s levels": 20.0}, {"member": "La(SMe)3", "note": "La(SMe)3 has 3 further La–H contacts at a bonding distance (2.71 Å).", "BEB on Hartree–Fock's levels": 25.4, "BEB on G₀W₀'s levels": 28.7}], "agreement": {"BEB on G₀W₀'s levels against BEB on Hartree–Fock's levels": {"on_each_member's_sign": {"agree": 3, "disagree": 0}, "on_each_pair's_order": {"agree": 3, "disagree": 0}, "mean_difference": 2.33, "mean_absolute_difference_as_percent_of_the_mean_size": 12.2, "mean_absolute_difference_in_changes_between_members_as_percent_of_their_mean_size": 16.4}}}, {"quantity": "the mean static electronic polarisability, in Å³", "methods_and_checks": ["ωB97M-V without its VV10 term, in PySCF, with all electrons in x2c-TZVPPall and diffuse functions. The polarisability is the electronic part alone, from the dipole in small static fields. The check that follows covers only the members that are marked as within it. On 16 measured polarisabilities (of hydrides, halides, three metallocenes and OsO4), ωB97M-V is off by a mean of 0.31 Å³ (3.6%), which passes the limit of 6% that was set beforehand, as do its trends."], "members": [{"member": "LaCl3", "ωB97M-V": 12.9}, {"member": "LaCl2(SMe)", "note": "LaCl2(SMe) has 1 further La–H contact at a bonding distance (2.73 Å).", "ωB97M-V": 16.2}, {"member": "La(SMe)3", "note": "La(SMe)3 has 3 further La–H contacts at a bonding distance (2.71 Å).", "ωB97M-V": 23.3}]}]}